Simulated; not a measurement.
{"material": "P4₂/mnm RuO₂(100) on P2₁/c MoO₂(10-1)", "family": "joints between two conductors", "design": {"substrate": "MoO2", "film": "RuO2", "fit": 1}, "method": "One abrupt interface between two stoichiometric slabs in vacuum, at 0 K, with the film strained to the substrate. Indices are on the axes of each space group's standard setting. Each crystal was relaxed beforehand in r²SCAN+rVV10 in VASP. The learned potential PET-MAD ranked its faces and endings, and with D3 chose the arrangement, and but for magnetic metals and some other magnets set the film's thinning and inner displacements and each slab's far face, which DFT holds as they are. r²SCAN+rVV10 in our DFT code (PAW, 480 eV, dipole correction) relaxed up to 6 Å on each side of the interface, and the same atoms of each slab alone, for up to three pairs of endings. The values are those of the pair with the highest work of separation less the cost of its two cuts, which is the potential's less what the bare slabs gain in DFT.", "check_against_measurements": {"summary": "The works were compared with published values for 30 pairs. The 6 pairs of solid elements, whose values rest on estimated surface energies, were 0.27 J/m² off (root mean square), but the 24 of a metal on a carbide, nitride or boride, mostly measured as liquid drops and then raised by 28% (the median by which the solid metals' calculated surface energies exceed their liquids' measured surface tensions), were 1.3 J/m² too high on average, and their differences hardly beat predicting none (1.15 against 1.26 J/m²). The work functions of 41 faces, nearly all of elements, were 0.31 eV off, and 0.11 eV too low on average. Works between other compounds, and the distance, are unchecked. About a fifth of the library was added after this comparison: most of its magnets, ordered alloys and semimetals, every crystal of over 24 atoms, and those with Pr, Nd or a noble gas.", "properties": {"work of separation": {"bar": "missed, with an error in a change of 1.18 J/m², against a bar of 0.45 and 1.44 for predicting no change", "least_change_taken_as_resolved": "1.45 J/m²"}, "contact potential": {"bar": "missed, with an error in a change of 0.41 eV, against a bar of 0.30 and 0.82 for predicting no change", "least_change_taken_as_resolved": "0.45 eV"}}}, "warnings": ["MoO₂ is taken to have no magnetic order, and so has no spin here, whether or not r²SCAN would give it a moment.", "Nothing tests how far the two crystals would react in time, or whether this interface could be grown. Other faces, endings or oxygen contents can give very different values."], "caution": "Some of these results are doubtful; see the notes after them.", "substrate": {"formula": "MoO2", "space_group": "P2_1/c", "lattice_lengths_A": [5.534, 4.865, 5.636], "face": "(10-1)", "cells_in_the_ending": 1, "outer_planes_before_relaxing": "O₂, Mo₂ at 1.1 Å, O₂ at 2.2 Å, O₂ at 2.5 Å (the cut goes through a plane of O₃, and leaves it partly filled, with O₂)", "on_the_relaxed_bare_face": "each element's outermost atom lies at a depth of 0.0 Å for O and 1.2 Å for Mo", "bare_work_function_eV": 4.83}, "film": {"formula": "RuO2", "space_group": "P4_2/mnm", "lattice_lengths_A": [4.469, 4.469, 3.11], "face": "(100)", "cells_in_the_ending": 1, "outer_planes_before_relaxing": "O, Ru at 0.9 Å, O at 1.7 Å, O at 2.2 Å", "on_the_relaxed_bare_face": "each element's outermost atom lies at a depth of 0.0 Å for O and 1.0 Å for Ru", "note": "The lattice lengths are the unstrained crystal's, and the bare levels the strained film's.", "bare_work_function_eV": 5.79}, "fit": "6 cells of RuO₂(100) on 3 of MoO₂(10-1), with [01-1] along [101], in 81.3 Å² and 198 atoms; the film is strained by +2.4% and −4.8% in the plane and +1.7% along its normal", "values": {"work_of_separation_J_per_m2": 2.84, "shortest_distance_across_A": 1.87, "contact_potential_eV": 0.96}, "standard_errors": {}, "definitions": {"work_of_separation_J_per_m2": "The energy to part the interface into two relaxed slabs, with the film still strained.", "shortest_distance_across_A": "The shortest distance between an atom of the substrate and one of the film.", "contact_potential_eV": "The film's work function less the substrate's, on the bare faces that join."}, "search": ["the learned potential PET-MAD, with D3's dispersion, relaxed 32 placings, and has a work of separation of 2.38 J/m² for this one", "MoO₂ ends, before relaxing and in one cell of its face, in O₂, Mo₂ at 1.1 Å, O₂ at 2.2 Å, O₂ at 2.5 Å (the cut goes through a plane of O₃, and leaves it partly filled, with O₂)", "RuO₂ ends, before relaxing and in one cell of its face, in O, Ru at 0.9 Å, O at 1.7 Å, O at 2.2 Å"], "other_endings": [], "bonding": "shortest distance across 1.87 Å (O–Mo, the film's atom first); contacts within 1.17 times their covalent radii and 0.7 Å of both atoms' shortest: O–Mo 9.8 per nm² at 1.87–2.14 Å, Ru–O 7.4 per nm² at 1.98–2.07 Å, Ru–Mo 2.5 per nm² at 2.55–2.57 Å", "structure": {"cell_A": [[0.0, 5.569, 0.0], [-14.595, 0.0, 0.0], [0.0, 0.0, 40.32]], "symbols": "O O Mo Mo O O O O Mo Mo O O O O Mo Mo O O O O Mo Mo O O O O Mo Mo O O O O Mo Mo O O O O Mo Mo O O O O Mo Mo O O O O Mo Mo O O O O Mo Mo O O O O Mo Mo O O O O Mo Mo O O O O Mo Mo O O O O Mo Mo O O O O Mo Mo O O O Ru O O Ru O O Ru O O Ru O O Ru O O Ru O O Ru O O Ru O O Ru O O Ru O O Ru O O Ru O O Ru O O Ru O O Ru O O Ru O O Ru O O Ru O O Ru O O Ru O O Ru O O Ru O O Ru O O Ru O O Ru O O Ru O O Ru O O Ru O O Ru O O Ru O O Ru O O Ru O O Ru O O Ru O O Ru O O Ru O", "substrate_atoms": 90, "positions_from_the_learned_potential_A": [[-7.23, 3.88, 7.28], [-6.73, 1.2, 7.58], [-7.28, 5.24, 8.6], [-7.23, 2.65, 8.75], [-8.39, 1.17, 9.48], [-8.43, 3.98, 9.64], [-5.94, 5.32, 9.9], [-5.86, 2.63, 10.03], [-9.72, 1.04, 11.01], [-4.91, 4.14, 11.13], [-8.76, 2.56, 11.99], [-8.65, 5.42, 12.15], [-6.24, 1.2, 12.33], [-6.33, 4.05, 12.49], [-7.34, 2.47, 13.39], [-7.26, 0.0, 13.55], [-8.29, 4.0, 14.42], [-8.36, 1.27, 14.59], [-5.95, 2.64, 14.76], [-5.83, 5.48, 14.9], [-9.69, 3.86, 15.8], [-4.92, 1.45, 15.96], [-8.79, 5.36, 16.88], [-8.72, 2.67, 16.98], [-6.31, 4.03, 17.16], [-6.4, 1.21, 17.28], [-7.36, 5.26, 18.32], [-7.19, 2.75, 18.41], [-8.26, 1.24, 19.19], [-5.75, 2.62, 19.5], [-2.36, 3.88, 7.28], [-1.86, 1.2, 7.58], [-2.42, 5.24, 8.6], [-2.36, 2.65, 8.75], [-3.52, 1.17, 9.48], [-3.56, 3.98, 9.64], [-1.08, 5.32, 9.9], [-1.0, 2.63, 10.03], [-4.85, 1.04, 11.01], [-0.04, 4.14, 11.13], [-3.9, 2.56, 11.99], [-3.78, 5.42, 12.15], [-1.38, 1.2, 12.33], [-1.46, 4.05, 12.49], [-2.47, 2.47, 13.39], [-2.39, 0.0, 13.55], [-3.42, 4.0, 14.44], [-3.52, 1.3, 14.59], [-1.06, 2.65, 14.74], [-0.98, 5.5, 14.92], [-4.84, 3.92, 15.81], [-0.07, 1.47, 15.98], [-3.92, 5.51, 16.85], [-3.86, 2.75, 17.03], [-1.41, 4.11, 17.18], [-1.52, 1.5, 17.26], [-2.46, 5.4, 18.22], [-2.45, 2.93, 18.45], [-1.28, 0.34, 19.48], [-3.57, 4.31, 19.36], [-12.09, 3.88, 7.28], [-11.59, 1.2, 7.58], [-12.15, 5.24, 8.6], [-12.09, 2.65, 8.75], [-13.25, 1.17, 9.48], [-13.29, 3.98, 9.64], [-10.81, 5.32, 9.9], [-10.73, 2.63, 10.03], [-14.59, 1.04, 11.01], [-9.77, 4.14, 11.13], [-13.63, 2.56, 11.99], [-13.51, 5.42, 12.15], [-11.11, 1.2, 12.33], [-11.19, 4.05, 12.49], [-12.2, 2.47, 13.39], [-12.12, 0.0, 13.55], [-13.14, 4.0, 14.43], [-13.24, 1.28, 14.58], [-10.77, 2.57, 14.7], [-10.67, 5.47, 14.84], [-14.54, 3.91, 15.81], [-9.75, 1.39, 15.91], [-13.69, 5.43, 16.86], [-13.49, 2.7, 16.95], [-11.26, 4.04, 16.92], [-11.25, 1.23, 17.24], [-12.23, 5.32, 18.18], [-11.89, 2.75, 18.43], [-13.28, 2.59, 19.5], [-11.01, 4.33, 19.32], [-8.4, 0.61, 33.04], [-9.26, 4.78, 32.09], [-7.46, 4.9, 31.26], [-9.9, 0.28, 30.69], [-9.21, 1.93, 29.82], [-8.52, 3.58, 28.95], [-8.52, 0.8, 28.41], [-9.22, 4.73, 27.54], [-7.49, 4.94, 26.66], [-9.92, 0.3, 26.15], [-9.22, 1.95, 25.27], [-8.51, 3.59, 24.38], [-8.49, 0.82, 23.87], [-9.21, 4.77, 22.99], [-7.51, 5.01, 22.07], [-9.89, 0.39, 21.58], [-9.19, 2.04, 20.78], [-8.47, 3.89, 19.48], [-10.83, 4.32, 33.04], [-11.69, 2.93, 32.09], [-9.89, 3.04, 31.26], [-12.34, 3.99, 30.69], [-11.64, 0.08, 29.82], [-10.95, 1.73, 28.95], [-10.95, 4.51, 28.41], [-11.65, 2.87, 27.54], [-9.92, 3.08, 26.66], [-12.35, 4.01, 26.15], [-11.65, 0.08, 25.28], [-10.94, 1.72, 24.39], [-10.93, 4.52, 23.87], [-11.65, 2.88, 23.01], [-9.94, 3.14, 22.12], [-12.39, 4.06, 21.65], [-11.64, 0.1, 20.72], [-10.88, 1.78, 19.81], [-1.1, 0.61, 33.04], [-1.96, 4.78, 32.09], [-0.16, 4.9, 31.26], [-2.61, 0.28, 30.69], [-1.91, 1.93, 29.82], [-1.22, 3.58, 28.95], [-1.22, 0.8, 28.41], [-1.92, 4.73, 27.54], [-0.19, 4.94, 26.66], [-2.62, 0.3, 26.15], [-1.92, 1.92, 25.27], [-1.21, 3.53, 24.39], [-1.21, 0.73, 23.9], [-1.93, 4.67, 23.02], [-0.22, 4.94, 22.12], [-2.7, 0.24, 21.67], [-1.91, 1.78, 20.72], [-1.07, 3.26, 19.72], [-13.26, 2.46, 33.04], [-14.12, 1.07, 32.09], [-12.32, 1.19, 31.26], [-0.17, 2.14, 30.69], [-14.08, 3.79, 29.82], [-13.38, 5.44, 28.95], [-13.38, 2.66, 28.41], [-14.08, 1.01, 27.54], [-12.36, 1.23, 26.66], [-0.19, 2.15, 26.15], [-14.08, 3.78, 25.28], [-13.37, 5.41, 24.4], [-13.37, 2.62, 23.89], [-14.08, 0.98, 23.02], [-12.37, 1.26, 22.1], [-0.24, 2.13, 21.69], [-14.11, 3.74, 20.81], [-13.39, 5.25, 19.66], [-3.53, 4.32, 33.04], [-4.39, 2.93, 32.09], [-2.59, 3.04, 31.26], [-5.04, 3.99, 30.69], [-4.35, 0.08, 29.82], [-3.65, 1.73, 28.95], [-3.65, 4.51, 28.41], [-4.35, 2.87, 27.54], [-2.63, 3.08, 26.66], [-5.06, 4.01, 26.15], [-4.35, 0.07, 25.27], [-3.64, 1.68, 24.38], [-3.64, 4.45, 23.91], [-4.34, 2.85, 22.99], [-2.65, 3.04, 22.04], [-5.1, 4.06, 21.69], [-4.37, 0.03, 20.75], [-3.47, 1.38, 19.35], [-5.96, 2.46, 33.04], [-6.83, 1.07, 32.09], [-5.03, 1.19, 31.26], [-7.47, 2.14, 30.69], [-6.78, 3.79, 29.82], [-6.09, 5.44, 28.95], [-6.08, 2.66, 28.41], [-6.78, 1.01, 27.54], [-5.06, 1.23, 26.66], [-7.49, 2.15, 26.15], [-6.79, 3.79, 25.26], [-6.07, 5.42, 24.38], [-6.06, 2.63, 23.89], [-6.77, 1.03, 22.99], [-5.07, 1.25, 22.05], [-7.49, 2.23, 21.64], [-6.77, 3.82, 20.68], [-6.01, 5.4, 19.64]], "relaxed_positions_A": [[-7.23, 3.88, 7.28], [-6.73, 1.2, 7.58], [-7.28, 5.24, 8.6], [-7.23, 2.65, 8.75], [-8.39, 1.17, 9.48], [-8.43, 3.98, 9.64], [-5.94, 5.32, 9.9], [-5.86, 2.63, 10.03], [-9.72, 1.04, 11.01], [-4.91, 4.14, 11.13], [-8.76, 2.56, 11.99], [-8.65, 5.42, 12.15], [-6.24, 1.2, 12.33], [-6.33, 4.05, 12.49], [-7.34, 2.47, 13.39], [-7.26, 0.0, 13.55], [-8.29, 3.99, 14.42], [-8.36, 1.28, 14.59], [-5.95, 2.64, 14.75], [-5.83, 5.49, 14.9], [-9.68, 3.87, 15.82], [-4.92, 1.45, 15.97], [-8.8, 5.38, 16.9], [-8.71, 2.67, 17.01], [-6.34, 4.01, 17.17], [-6.4, 1.21, 17.27], [-7.36, 5.24, 18.37], [-7.18, 2.7, 18.43], [-8.26, 1.19, 19.2], [-5.74, 2.6, 19.49], [-2.36, 3.88, 7.28], [-1.86, 1.2, 7.58], [-2.42, 5.24, 8.6], [-2.36, 2.65, 8.75], [-3.52, 1.17, 9.48], [-3.56, 3.98, 9.64], [-1.08, 5.32, 9.9], [-1.0, 2.63, 10.03], [-4.85, 1.04, 11.01], [-0.04, 4.14, 11.13], [-3.9, 2.56, 11.99], [-3.78, 5.42, 12.15], [-1.38, 1.2, 12.33], [-1.46, 4.05, 12.49], [-2.47, 2.47, 13.39], [-2.39, 0.0, 13.55], [-3.42, 4.0, 14.44], [-3.51, 1.29, 14.6], [-1.06, 2.66, 14.72], [-0.97, 5.51, 14.91], [-4.85, 3.91, 15.82], [-0.08, 1.49, 15.97], [-3.93, 5.5, 16.86], [-3.86, 2.76, 17.05], [-1.43, 4.12, 17.16], [-1.55, 1.51, 17.22], [-2.42, 5.44, 18.21], [-2.44, 2.95, 18.47], [-1.23, 0.36, 19.44], [-3.53, 4.33, 19.36], [-12.09, 3.88, 7.28], [-11.59, 1.2, 7.58], [-12.15, 5.24, 8.6], [-12.09, 2.65, 8.75], [-13.25, 1.17, 9.48], [-13.29, 3.98, 9.64], [-10.81, 5.32, 9.9], [-10.73, 2.63, 10.03], [-14.59, 1.04, 11.01], [-9.77, 4.14, 11.13], [-13.63, 2.56, 11.99], [-13.51, 5.42, 12.15], [-11.11, 1.2, 12.33], [-11.19, 4.05, 12.49], [-12.2, 2.47, 13.39], [-12.12, 0.0, 13.55], [-13.15, 4.0, 14.42], [-13.24, 1.28, 14.59], [-10.78, 2.6, 14.7], [-10.67, 5.48, 14.86], [-14.55, 3.92, 15.8], [-9.74, 1.4, 15.91], [-13.71, 5.45, 16.88], [-13.53, 2.74, 16.98], [-11.29, 4.04, 16.92], [-11.25, 1.27, 17.25], [-12.26, 5.36, 18.16], [-11.85, 2.8, 18.44], [-13.26, 2.55, 19.44], [-11.01, 4.39, 19.28], [-8.37, 0.64, 33.0], [-9.23, 4.81, 32.06], [-7.43, 4.93, 31.22], [-9.88, 0.31, 30.65], [-9.19, 1.97, 29.78], [-8.49, 3.62, 28.92], [-8.49, 0.83, 28.37], [-9.19, 4.76, 27.51], [-7.47, 4.97, 26.62], [-9.9, 0.33, 26.11], [-9.19, 1.99, 25.23], [-8.49, 3.64, 24.33], [-8.48, 0.86, 23.84], [-9.2, 4.82, 22.95], [-7.49, 5.06, 22.03], [-9.89, 0.41, 21.56], [-9.18, 2.07, 20.77], [-8.51, 3.83, 19.47], [-10.8, 4.35, 33.0], [-11.67, 2.96, 32.06], [-9.87, 3.08, 31.22], [-12.31, 4.03, 30.65], [-11.62, 0.11, 29.78], [-10.93, 1.76, 28.92], [-10.92, 4.55, 28.37], [-11.62, 2.9, 27.51], [-9.9, 3.12, 26.62], [-12.33, 4.04, 26.11], [-11.63, 0.12, 25.25], [-10.93, 1.77, 24.36], [-10.92, 4.56, 23.85], [-11.63, 2.92, 22.99], [-9.92, 3.17, 22.1], [-12.36, 4.09, 21.62], [-11.62, 0.13, 20.72], [-10.86, 1.84, 19.8], [-1.07, 0.64, 33.0], [-1.93, 4.81, 32.06], [-0.14, 4.93, 31.22], [-2.58, 0.31, 30.65], [-1.89, 1.97, 29.78], [-1.2, 3.62, 28.92], [-1.19, 0.83, 28.37], [-1.89, 4.76, 27.51], [-0.17, 4.97, 26.62], [-2.6, 0.33, 26.11], [-1.9, 1.96, 25.24], [-1.19, 3.58, 24.36], [-1.19, 0.78, 23.87], [-1.89, 4.7, 22.98], [-0.18, 4.97, 22.09], [-2.65, 0.28, 21.65], [-1.89, 1.81, 20.7], [-1.05, 3.31, 19.7], [-13.24, 2.5, 33.0], [-14.1, 1.1, 32.06], [-12.3, 1.22, 31.22], [-0.15, 2.17, 30.65], [-14.05, 3.82, 29.78], [-13.36, 5.47, 28.92], [-13.36, 2.69, 28.37], [-14.06, 1.05, 27.51], [-12.33, 1.26, 26.62], [-0.17, 2.19, 26.11], [-14.06, 3.82, 25.25], [-13.35, 5.46, 24.36], [-13.36, 2.67, 23.86], [-14.06, 1.02, 22.98], [-12.35, 1.31, 22.07], [-0.22, 2.16, 21.66], [-14.08, 3.77, 20.77], [-13.38, 5.28, 19.66], [-3.5, 4.35, 33.0], [-4.37, 2.96, 32.06], [-2.57, 3.08, 31.22], [-5.01, 4.03, 30.65], [-4.32, 0.11, 29.78], [-3.63, 1.76, 28.92], [-3.63, 4.55, 28.37], [-4.32, 2.9, 27.51], [-2.6, 3.12, 26.62], [-5.03, 4.04, 26.11], [-4.33, 0.12, 25.23], [-3.62, 1.75, 24.33], [-3.62, 4.51, 23.86], [-4.32, 2.89, 22.94], [-2.63, 3.1, 22.01], [-5.09, 4.11, 21.66], [-4.34, 0.09, 20.74], [-3.45, 1.39, 19.32], [-5.94, 2.5, 33.0], [-6.8, 1.1, 32.06], [-5.0, 1.22, 31.22], [-7.45, 2.17, 30.65], [-6.75, 3.82, 29.78], [-6.06, 5.47, 28.92], [-6.06, 2.69, 28.37], [-6.76, 1.05, 27.51], [-5.03, 1.26, 26.62], [-7.46, 2.19, 26.11], [-6.77, 3.84, 25.23], [-6.06, 5.47, 24.34], [-6.04, 2.68, 23.86], [-6.74, 1.07, 22.96], [-5.03, 1.3, 22.02], [-7.47, 2.28, 21.62], [-6.78, 3.88, 20.66], [-5.97, 5.42, 19.63]], "largest_force_eV_per_A": 0.052}, "notes_on_the_results": {"warnings": ["The joined cell has rearranged, moving an atom of O in MoO₂ by 3.1 Å, and another search could end elsewhere.", "The crystals have begun to react or mix, and the values include that. These atoms have lost at least half of their shortest bonds to their own crystal, and are bonded to the other: 3 O of MoO₂ (from Mo to Ru).", "Alone, the slab of MoO₂ has rearranged, moving an atom of O by 1.2 Å. Its bare levels are that slab's, and the work is measured against it."]}, "run_times": ["structure search with the learned potential PET-MAD and D3 (198 atoms): 626 s on 16 vCPUs (AMD EPYC).", "r²SCAN+rVV10 relaxation of a slab in our DFT code, 3 runs (90 to 198 atoms): 194 to 2,225 s each on 16 vCPUs (AMD EPYC, Intel Xeon).", "r²SCAN+rVV10 single point of a slab in our DFT code, 3 runs (90 to 198 atoms): 80 to 255 s each on 16 vCPUs (AMD EPYC)."]}